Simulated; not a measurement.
{"formula": "Ag2SeO3", "space_group": "P2_1/c", "property": "point defect", "of": {"defect": "O vacancy", "site": ["O", "4e", 0.3124, 0.2186, 0.812]}, "method": {"name": "HSE06 supercell at one k-point, with the atoms held where r²SCAN left them after a search in PBEsol, and corrected for its size", "program": "VASP 6.6.1, with our DFT code for the band gap and the permittivities, and pydefect 0.10.1 for the correction", "known_error": "Seven anion vacancies' levels were 0.5 eV from measured ones on average."}, "notes": ["The remaining notes are on the crystal's structure and ground state.", "r²SCAN puts Cu's and Ag's filled d levels too high, so such a compound's gap is typically 0.8 to 1.5 eV too narrow, and can close."], "caution": "Some of these results are doubtful; see the notes after them.", "structure": {"cell": {"a": 4.821, "b": 10.358, "c": 6.986, "beta": 89.7}, "sites": [["Ag", "4e", 0.2293, 0.0848, 0.1271], ["Ag", "4e", 0.2217, 0.7492, 0.0965], ["Se", "4e", 0.2515, 0.0924, 0.6578], ["O", "4e", 0.1034, 0.6064, 0.8557], ["O", "4e", 0.2739, 0.5347, 0.313], ["O", "4e", 0.3124, 0.2186, 0.812]], "relaxed_in": "r²SCAN", "starting_structure": "a calculated one from the Materials Project"}, "values": {"host_band_gap_eV": 3.35, "stable_charges": [2, 1, 0], "further_charges_may_be_stable": true, "transition_levels": [{"charges": "+2/+1", "above_valence_band_eV": 1.08, "below_conduction_band_eV": 2.27}, {"charges": "+1/0", "above_valence_band_eV": 1.44, "below_conduction_band_eV": 1.9}]}, "ground_state": {"method": "r²SCAN", "program": "our DFT code", "energy_above_hull_meV_per_atom": 0, "magnetic_order": "none"}, "notes_on_the_results": {"notes": ["From another starting structure this defect rearranged the whole cell, so a lower form exists, its energies are upper limits, and its levels may be wrong.", "Charges from +2 to 0 were calculated, in a supercell of 96 atoms whose images lie 11.9 Å apart. There, at one mean-value k-point, away from Γ, VASP relaxed seven defect structures with PBEsol, and then, with r²SCAN, the best at each charge that the defect held. A relaxation stops, often at its first step in the second functional, once it is predicted to gain under 4 meV more in the first or 8 meV in the second, and that gain is counted. One that runs out of steps may have up to 50 meV left. The size correction (after Kumagai and Oba) uses a static permittivity of 8.4 to 11.7 by axis. Of two sites it is on the one that is lowest at a charge of +2, by 0.00 eV in PBEsol. Its other charges were started only there, and on another site its levels may differ.", "VASP then ran HSE06 on three of the defect's structures and on the perfect cell, with the atoms held. Those are the states that were stable in r²SCAN or might become so, and the hybrid hasn't tested any other charge. The valence-band top is the perfect cell's highest level, moved by r²SCAN's step from its k-point to the true top, and the gap of 3.3 eV is HSE06's by our DFT code.", "As the Fermi level rises through the gap, the defect's charge goes from +2 to +1, then 0. (+2/+1) lies 1.08 eV above the valence-band top and 2.27 eV below the conduction-band bottom. (+1/0) lies 1.44 eV above the valence-band top and 1.90 eV below the conduction-band bottom. No negative state was found to be stable in the gap.", "Counting from the valence-band top, the study from r²SCAN's energies, in the same gap, has (+2/+1) at 1.03 eV; (+1/0) at 1.47 eV.", "At a charge of +2, its nearest Se (at first 1.72 Å away) moves about 0.5 Å outwards. At a charge of +1, with one unpaired electron and 82% of the atoms' spin on one Se and two O, its nearest Se (at first 1.72 Å away) moves about 0.2 Å inwards. At a charge of 0, its nearest Se (at first 1.72 Å away) moves about 0.15 Å inwards.", "At a charge of +2, HSE06 leaves a force of 0.8 eV/Å, net of any in the perfect cell, on an atom, so that state might gain up to some tenths of an eV by relaxing.", "At a charge of +1 at least one starting structure didn't settle, or rearranged the whole cell, and is left out. It didn't settle on every site, so a lower one may have been missed. No run was made at a negative charge, since the search stops where PBEsol shows no level of the defect's own for more electrons, so such a state isn't ruled out.", "HSE06 often makes so wide a gap too narrow, by a few tenths of an eV or, in the widest, by over 2 eV, so levels may lie further from one edge or both than is given, and one just inside the true gap may be missed."]}, "run_times": {"this_property": ["Our DFT code, r²SCAN single point (24 atoms, 36 k-points): 17 s on 4 vCPUs (AMD EPYC).", "Our DFT code, HSE06 single point with band energies (24 atoms, 45 k-points, bands at 3 k-points): 5.8 min on 16 vCPUs (AMD EPYC).", "Our DFT code, r²SCAN single point with band energies (24 atoms, 72 k-points, bands at 4 k-points): 13 s on 16 vCPUs (AMD EPYC).", "Our DFT code, r²SCAN DFPT Γ-point phonons, permittivity and Born charges with their ground state (24 atoms, 48 k-points, further k-points of its own for the field's response): 2.4 min on 16 vCPUs (AMD EPYC).", "pydefect, finite-size charge corrections, 10 runs: 2 to 3 s each on 4 vCPUs, summing to 23 s.", "Its runs, timed or not, include those on the perfect crystal, and the semilocal search for the defect's structures."]}}